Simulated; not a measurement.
{"formula": "Sr5Ga5Bi", "space_group": "P-6m2", "property": "relaxed structure and formation energy", "method": {"name": "r²SCAN", "program": "dft", "known_error": "On alloys and other crystals with few anions or none in our tests, it missed measured formation enthalpies by 0.05 eV per atom and volumes by 1.5% on average. Its competing phases and elements may have used any of our builds. Put on one zero, their energies agreed within 0.13 meV per atom in nine of ten, but about one magnetic run in fifty ended in another state."}, "notes": ["A learned potential took the relaxation's first steps, and DFT finished it. No distortion of lower symmetry was looked for, except any that an order of spins or orbitals brings, so the crystal may be unstable against one.", "The values with spin–orbit coupling rest on a further run, with no atom moved. All the others leave it out.", "The hull is built from a list of measured and predicted phases of these elements, in the same method. Most of those were relaxed by a learned potential and then loosely by DFT, which in a few left the potential's cell as it was.", "Without spin–orbit coupling, which lowers free atoms of Tl, Pb, Bi and Po, the cohesive energy is too high.", "The states at the Fermi level are averaged over about 0.1 eV.", "A label such as Sr1 counts that element's sites, in the structure's order.", "The formation energy is relative to fcc Sr (ferromagnetic in r²SCAN, unlike the real metal; the moments lower that metal by about 8 meV per Sr atom), α-Ga and rhombohedral Bi.", "Our list of phases has no other structure of this formula, so none was compared."], "values": {"formation_energy_eV_per_atom": -0.619, "energy_above_hull_meV_per_atom": 69, "cohesive_energy_eV_per_atom": 2.93, "band_gap_eV": 0.0, "states_at_fermi_level_per_eV_per_atom": 0.14, "unenhanced_sommerfeld_coefficient_mJ_per_K2_per_mol_of_atoms": 0.33, "density_g_per_cm3": 5.39, "volume_Å3_per_atom": 27.88, "magnetic_order": "none", "formation_energy_with_spin_orbit_eV_per_atom": -0.614, "band_gap_with_spin_orbit_eV": 0.0, "states_at_fermi_level_with_spin_orbit_per_eV_per_atom": 0.14, "dimensions_of_bonding": 3, "is_polar": false, "nearest_neighbours_Å": {"Ga–Ga": 2.68, "Sr–Ga": 3.28, "Sr–Bi": 3.34}, "neighbours": {"Sr1": "2 Ga at 3.28 Å, 3 Bi at 3.34 Å and 6 Sr at 4.05 Å", "Sr2": "9 Ga (3 at 3.35 and 6 at 3.40 Å), 1 Bi at 3.50 Å and 4 Sr (3 at 3.56 and 1 at 3.57 Å)", "Sr3": "6 Ga (3 at 3.38 and 3 at 3.49 Å), 6 Sr (3 at 3.56 and 3 at 4.05 Å) and 3 Bi at 4.05 Å", "Ga1": "3 Ga at 2.68 Å and 7 Sr (1 at 3.28, 3 at 3.35 and 3 at 3.49 Å)", "Ga2": "6 Ga (2 at 2.68, 2 at 2.72 and 2 at 3.07 Å) and 6 Sr (2 at 3.38 and 4 at 3.40 Å) [icosahedron]", "Bi": "11 Sr (3 at 3.34, 2 at 3.50 and 6 at 4.05 Å)"}, "lowest_mixture_of_other_formulas": [{"formula": "SrGa2", "space_group": "P6/mmm", "share_of_atoms": 0.505, "formation_energy_eV_per_atom": -0.602, "structure_is_from": "the Materials Project"}, {"formula": "Sr8Ga7", "space_group": "P2_13", "share_of_atoms": 0.253, "formation_energy_eV_per_atom": -0.481, "structure_is_from": "the Materials Project"}, {"formula": "Sr5Bi3", "space_group": "P6_3/mcm", "share_of_atoms": 0.242, "formation_energy_eV_per_atom": -1.086, "structure_is_from": "the Materials Project"}], "energy_above_that_mixture_meV_per_atom": 69}, "structure": {"cell": {"a": 5.79, "c": 10.565}, "sites": [["Sr", "1a", 0, 0, 0], ["Sr", "2h", "1/3", "2/3", 0.3309], ["Sr", "2i", "2/3", "1/3", 0.2163], ["Ga", "2g", 0, 0, 0.3101], ["Ga", "3k", 0.8234, 0.1766, 0.5], ["Bi", "1c", "1/3", "2/3", 0]], "relaxed_in": "r²SCAN", "before_relaxation": {"source": "a calculated one, made by putting other elements into a structure from the Materials Project or the Crystallography Open Database and relaxing it with the learned potential PET-OMat", "space_group": "P-6m2", "cell": {"a": 5.872, "c": 10.603}, "sites": [["Sr", "1a", 0, 0, 0], ["Sr", "2h", "1/3", "2/3", 0.3324], ["Sr", "2i", "2/3", "1/3", 0.2119], ["Ga", "2g", 0, 0, 0.3088], ["Ga", "3k", 0.8246, 0.1754, 0.5], ["Bi", "1c", "1/3", "2/3", 0]]}}, "notes_on_the_results": {"notes": ["No moments survive from a start with parallel spins.", "It has no gap, as the valence and conduction bands overlap, by at least 0.36 eV.", "With spin–orbit coupling it has no gap, as the valence and conduction bands overlap by at least 0.37 eV. Without it there is none, as they overlap by at least 0.36 eV. The two overlaps come from different k-points, so a change in them needn't all be the coupling's."]}, "run_times": {"relaxation_and_ground_state": ["The learned potential PET-MAD, first guess at the structure, which DFT may not use (11 atoms): 19 s on 4 vCPUs (AMD EPYC).", "r²SCAN single point, 4 runs (11 atoms): from 14 s (144 k-points, light settings) to 26 s (144 k-points, spin-polarised, light settings) on 4 vCPUs (AMD EPYC), summing to 88 s.", "r²SCAN relaxation (11 atoms, 196 k-points, 5 steps): 14 s on 16 vCPUs (AMD EPYC).", "r²SCAN single point with band energies, 2 runs (11 atoms, 196 k-points): 19 s (bands at 90 k-points) and 20 s (bands at 218 k-points) on 16 vCPUs (AMD EPYC).", "r²SCAN single point with band energies, 2 runs (11 atoms, 196 k-points): 24 s (bands at 14 k-points) and 30 s (bands at 26 k-points) on 4 vCPUs (AMD EPYC).", "r²SCAN single point with density of states (11 atoms, 75 k-points, 600-point k-mesh for the density of states): 26 s on 4 vCPUs (AMD EPYC).", "r²SCAN+SOC single point with density of states (11 atoms, 75 k-points, 600-point k-mesh for the density of states): 28 s on 16 vCPUs (AMD EPYC).", "r²SCAN+SOC single point with band energies (11 atoms, 75 k-points, bands at 10 k-points): 14 s on 16 vCPUs (AMD EPYC).", "Together these used 38 vCPU-minutes."]}}